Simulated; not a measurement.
{"formula": "LaPd2Ga5", "space_group": "Immm", "property": "electric field gradients and quadrupole couplings", "method": {"name": "r²SCAN", "program": "our DFT code", "known_error": "In our tests on 74 crystals, 83 quadrupole couplings of various elements lay typically 10% from the measured ones, and within 25% four times in five, though small ones can be far off."}, "notes": ["The gradients are for atoms at rest. Vzz is the tensor's principal value of largest size. A coupling is the size of eQVzz/h, for the isotope's tabulated quadrupole moment Q (Stone, IAEA, INDC(NDS)-0833, 2021). A site's number counts its element's sites in the structure's order.", "The gradient at Pd is what is left of large parts that cancel. In our repeats of gradients over 0.3 × 10²¹ V/m² that passed our other checks, our DFT code's and VASP's sizes differed by over a quarter at 3 of 36 sites of Pd and 12 of 55 of Pt."], "caution": "Some of these results are doubtful; see the notes after them.", "structure": {"cell": {"a": 4.156, "b": 7.099, "c": 10.016}, "sites": [["La", "2a", 0, 0, 0], ["Pd", "4j", 0.5, 0, 0.2602], ["Ga", "2d", 0.5, 0, 0.5], ["Ga", "8l", 0, 0.1906, 0.3571]], "relaxed_in": "r²SCAN", "starting_structure": "a calculated one from the Alexandria database"}, "values": {"sites": {"La": {"Vzz_1e21_V_per_m2": 9.21, "asymmetry": 0.36, "isotope": "139La", "quadrupole_coupling_size_MHz": 45.9, "highest_NQR_line_MHz": 9.7}, "Pd": {"Vzz_1e21_V_per_m2": -1.33, "asymmetry": 0.3, "isotope": "105Pd", "quadrupole_coupling_size_MHz": 21.1, "highest_NQR_line_MHz": 6.24}, "Ga1": {"Vzz_1e21_V_per_m2": -10.1, "asymmetry": 0.23, "Vzz_axis": "along c (towards a neighbouring Pd)", "isotope": "69Ga", "quadrupole_coupling_size_MHz": 41.8, "highest_NQR_line_MHz": 21.1}, "Ga2": {"Vzz_1e21_V_per_m2": -5.57, "asymmetry": 0.3, "Vzz_axis": "along b (towards a neighbouring Ga)", "isotope": "69Ga", "quadrupole_coupling_size_MHz": 23.0, "highest_NQR_line_MHz": 11.7}}}, "ground_state": {"method": "r²SCAN", "program": "our DFT code", "energy_above_hull_meV_per_atom": 54, "magnetic_order": "none"}, "notes_on_the_results": {"notes": ["By Löwdin's projections, Ga1's p orbital along the axis of Vzz holds 0.80 electrons, and the two across it 0.65 each on average; Ga2's p orbital along the axis of Vzz holds 0.79 electrons, and the two across it 0.68 each on average. These counts move charge from anions to cations, so they compare only between sites with like neighbours, and to about 0.03 electron. In our tests an imbalance of under 0.2 electron followed the gradient poorly.", "At La and Pd, a coarser mesh of k-points may change the gradient by up to a quarter, or by 0.04 × 10²¹ V/m² where it is small."]}, "run_times": {"this_property": ["Our DFT code, r²SCAN single point with electric field gradients, 2 runs (8 atoms): 13 s (1,215 k-points) and 22 s (2,560 k-points) on 16 vCPUs (AMD EPYC).", "Our DFT code, r²SCAN single point (8 atoms, 576 k-points): 34 s on 4 vCPUs (AMD EPYC).", "Together these used 12 vCPU-minutes."]}}